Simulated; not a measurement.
{"formula": "In2S3", "space_group": "I4_1/amd", "property": "doping limits", "method": {"name": "r²SCAN supercells of the charged native defects, at one k-point, corrected for their size, and set against HSE06's band edges", "program": "VASP 6.6.1, with our DFT code for the band edges and the permittivity, and pydefect 0.10.1 for the correction", "known_error": "Where two crystals' limits differed by 0.75 eV or more, the one with the lower value had reached the higher measured carrier density in 26 of 26 p-type pairs, mostly against three oxides, and 36 of 47 n-type ones, and in wide gaps the limits can be too hopeful by 0.7 eV or more."}, "notes": ["The limits are from vacancies of In and S; interstitial In and S; the antisites S on In and In on S. Net charges are in brackets, with any spin. With its electrons paired, each is taken at its usual charges, or, if it has none, at growing charges of both signs, up to one that is too great for it, and beyond 4 only as far as its ions' full charges lead. Unpaired electrons are tried where one of those states has a level for them. A listed state needn't be the defect's stable one anywhere in the gap, and at a high charge may include carriers that the host traps beside it. The supercell has 80 atoms, and its images lie 10.9 Å apart. There, at one mean-value k-point, away from Γ, VASP relaxed 67 defect structures with PBEsol, and then, with r²SCAN, each defect's best at each charge that it held. A relaxation stops, often at its first step in the second functional, once it is predicted to gain under 4 meV more in the first or 8 meV in the second, and that gain is counted. One that runs out of steps may have up to 50 meV left. The size correction (after Kumagai and Oba) uses a static permittivity of 12.2 to 12.8 by axis.", "A limit is the Fermi level at which the first of these native defects costs nothing, and says nothing of whether a dopant dissolves or is shallow.", "The remaining notes are on the crystal's structure and ground state.", "The gap in r²SCAN is typically 20 to 30% too narrow, by our tests."], "structure": {"origin_choice": 2, "cell": {"a": 7.678, "c": 32.653}, "sites": [["In", "8c", 0, 0, 0], ["In", "8e", 0, 0.25, 0.2045], ["In", "16h", 0, 0.018, 0.6679], ["S", "16h", 0, 0.0066, 0.7493], ["S", "16h", 0, 0.0118, 0.0778], ["S", "16h", 0, 0.0217, 0.4129]], "relaxed_in": "r²SCAN", "starting_structure": "a measured one from the Crystallography Open Database"}, "values": {"host_band_gap_eV": 1.87, "p_type_limit_above_valence_band_eV": 1.07, "n_type_limit_below_conduction_band_eV": -0.45, "growth_for_these_limits": "the best for each doping", "are_only_lower_bounds": true}, "ground_state": {"method": "r²SCAN", "program": "our DFT code", "energy_above_hull_meV_per_atom": 0, "magnetic_order": "none"}, "notes_on_the_results": {"notes": ["Aligned by the mean electrostatic potential, HSE06's valence-band top lies 0.39 eV below r²SCAN's, and its conduction-band bottom 0.08 eV above r²SCAN's, whose gap is 1.40 eV with the supercell's settings. The chemical potentials are bounded by the crystal's competing phases, calculated in our DFT code with r²SCAN at 0 K. Any lower form of its own formula is ignored.", "p-type limit: 1.07 eV, counted from the valence-band top into the gap. With the Fermi level there, interstitial In (3+) costs nothing. This is in the growth that favours p-type doping most, with chemical potentials, counted from the elements at 0 K, of −1.92 eV for In and 0.00 eV for S, in equilibrium with elemental S.", "In that growth, with the Fermi level at the valence-band top, the formation energies, in the order in which the donors would pin it, are −3.20 eV for interstitial In (3+), −2.49 eV for In on S (5+), −0.98 eV for the S vacancy (2+), −0.90 eV for interstitial In (2+, spin 1/2), −1.50 eV for In on S (4+, spin 1/2), −1.04 eV for In on S (3+), 0.79 eV for S on In (3+), 0.30 eV for S on In (+), 0.42 eV for interstitial In (+), 0.73 eV for the S vacancy (+, spin 1/2), 1.83 eV for In on S (2+, spin 1/2) and 3.23 eV for In on S (+). Where a defect costs more at a greater charge, by these energies it never takes that charge with the Fermi level in the gap. Interstitial In (3+) has 4 S at 2.49 Å.", "n-type limit: −0.45 eV, counted from the conduction-band bottom into the gap, and so inside the band. Only with the Fermi level there would the In vacancy (3−) cost nothing. This is in the growth that favours n-type doping most, with chemical potentials, counted from the elements at 0 K, of −0.38 eV for In and −1.03 eV for S, in equilibrium with solid InS from the Materials Project.", "In that growth, with the Fermi level at the conduction-band bottom, the formation energies, in the order in which the acceptors would pin it, are 1.36 eV for the In vacancy (3−), 2.76 eV for the In vacancy (2−, spin 1/2), 4.25 eV for In on S (3−), 2.88 eV for the S vacancy (2−), 3.84 eV for interstitial S (2−) and 2.76 eV for In on S (−). Where a defect costs more at a greater charge, by these energies it never takes that charge with the Fermi level in the gap. Around the In vacancy (3−), its 4 nearest S (at first 2.49 Å away) move by under 0.05 Å on average.", "S on In (2+) is left out, since it doesn't hold that charge here, and takes electrons from the valence band or from distant atoms. Interstitial S (−) and In on S (2−) are left out, since each doesn't hold that charge here, and gives electrons to the conduction band or to distant atoms. The S vacancy (−) is left out, since it gave no energy, so a limit may in truth lie deeper in the gap. Whether a defect holds a charge was tested only in PBEsol or r²SCAN, so a state that is left out might be held with the Fermi level between r²SCAN's band edge and HSE06's. The n-type limit lies beyond r²SCAN's own band edge, so such a state could pin the Fermi level sooner. A hole or an electron in a wide orbital that is made of a band's own states is taken to move with that band's edge from r²SCAN to HSE06. The formation energies above include that change, which is 0.08 eV for the S vacancy (+, spin 1/2) and 0.39 eV for the In vacancy (2−, spin 1/2)."]}, "run_times": {"this_property": ["Our DFT code, r²SCAN single point (40 atoms, 9 k-points): 25 s on 4 vCPUs (Intel Xeon Platinum 8259CL).", "Our DFT code, HSE06 single point with band energies (40 atoms, 9 k-points, bands at 1 k-point): 75 s on 32 vCPUs (AMD EPYC).", "Our DFT code, r²SCAN single point with band energies (40 atoms, 25 k-points, bands at 4 k-points): 55 s on 4 vCPUs (Intel Xeon Platinum 8259CL).", "Our DFT code, r²SCAN DFPT Γ-point phonons, permittivity and Born charges with their ground state (40 atoms, 25 k-points, further k-points of its own for the field's response): 10 s on one H100 GPU.", "pydefect, finite-size charge corrections, 85 runs: 1 to 3 s each on 4 vCPUs (AMD EPYC), summing to 3.0 min.", "Its runs, timed or not, include those on the perfect crystal, and any on an element, but not those behind its hull of competing phases."]}}